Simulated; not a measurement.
{"fragment": "SiI3OH", "formula": "SiHOI3", "face": "tetragonal MoSi₂(112)", "about": "Part of a network of reactions for the thermal atomic layer deposition of MoSi2 on itself. The slab was cut from the crystal at rev-vdW-DF2's lattice (a = 3.215, c = 7.867 Å), and is 8.3 Å thick, with its lowest 57% of atoms held and Si outermost. In rev-vdW-DF2 it had the lowest surface energy of 19 endings of 9 low-index faces that aren't polar, each in its smallest cell, at chemical potentials midway between those of the film's equilibria with its two neighbouring solids. In rev-vdW-DF2's tests of this slab with Cl, CO and an adatom, a finer k-mesh than the energies' moved an energy of adsorption by up to 0.02 eV (1.8%), a wider cell (where the site was the same) by 0.03 eV (2.3%), and more held layers by 0.09 eV (7.4%), where the percentages are of those energies' mean size. Its outer atoms shift off their symmetric places, in patterns that lie within 0.02 eV a cell of one another. The film is taken to be this form of the crystal, though it may grow in another, or be amorphous.", "method": "Plane-wave PAW DFT. rev-vdW-DF2 made the structures and vibrations, from starts that learned potentials proposed, and r²SCAN+rVV10, optB88-vdW and RPBE are single points on those structures. optB88-vdW is close kin to rev-vdW-DF2, so their agreement shows little, and RPBE has no dispersion, so it binds large fragments too weakly. A star marks what is adsorbed. Each fragment is alone in its cell on a clean face, where a film that grows is crowded and rough. Energies are electronic, with no zero-point energy unless they say so. The slab is Mo24Si60, with its lowest 48 atoms held, in a cell of 1.24 nm² by 27.5 Å, with a dipole correction. Its k-mesh is 2×2 shifted for structures and 3×3 for energies, which are extrapolated from a Gaussian smearing of 0.2 eV. Each energy had a search for lower electronic states. rev-vdW-DF2's also tested for a magnet, and the other methods have spin only where it found one. Free molecules and solids were relaxed in rev-vdW-DF2 too, in cells and meshes of their own, and each method has one cutoff for them and the slab. Atoms count as bonded within 1.22 times the sum of their covalent radii plus 0.1 Å, and hollows of different stacking aren't told apart. Wavenumbers are with the slab held still, so by the reduced mass the stretch of a bond to one of its atoms is too low, by up to about half where that atom is much the lighter.", "search": "The learned potential PET-MAD relaxed 112 starts, which were made by bringing the free molecule down onto the face, so a form that lies behind a barrier isn't among them. It then tried 96 changes to the lowest. Another learned potential relaxed 144 more starts. DFT relaxed 5 of the proposed structures.", "known_errors": ["Against 9 binding energies of H, O and small molecules on Ru, Rh and Ir, derived from measurements, the mean absolute error was 0.33 eV (29% of the mean size) in rev-vdW-DF2, 0.49 (43%) in r²SCAN+rVV10, 0.33 (29%) in optB88-vdW and 0.29 (25%) in RPBE. In rev-vdW-DF2, all of them were too strong. RPBE's error is mostly that of NH₃ and two alkanes, which it binds too weakly or not at all. In rev-vdW-DF2, 7 differences between them of over 0.2 eV (0.61 on average) were 25% off, and 100% had the right sign. So rev-vdW-DF2 missed our pass mark (0.2 eV and 25%, with differences under 50% off and 85% right in sign). Trends between faces are barely tested. No measured case had a halogen, a precursor or a large ligand, or was on Mo or a compound.", "A random 75 early fragments were searched again, about three times as hard and from another seed. In rev-vdW-DF2 that found a state over 0.1 eV lower (3% of a mean formation energy) in 6 of them, by at most 0.8 eV. The larger ones among them had had about 50 to 65 starts on PET-MAD, where later ones have 112."], "adsorption_energy_eV": {"reaction": "SiI3OH(g) → SiI3OH*", "rev-vdW-DF2": -0.84, "r²SCAN+rVV10": -0.89, "optB88-vdW": -0.93, "RPBE": 0.12, "range": "1.05 eV, 151% of their mean size (0.09 eV without RPBE)", "signs": "differ, but only by RPBE's"}, "formation_energy_eV": {"reaction": "H2O(g) + SiH4(g) + 3 HI(g) → SiI3OH* + 4 H2(g)", "rev-vdW-DF2": -3.65, "r²SCAN+rVV10": -3.85, "optB88-vdW": -3.83, "RPBE": -2.3, "range": "1.55 eV, 45% of their mean size (0.20 eV without RPBE)", "signs": "agree"}, "desorption": {"about": "Whole, by detailed balance with an ideal gas, assuming that every collision sticks with no barrier, on 15 sites a nm². It may react sooner. The adsorbate's atoms vibrate harmonically on a rigid slab, with imaginary modes and those under 50 cm⁻¹ raised to that, which understates the entropy of what is loosely bound.", "°C": [200, 300, 400], "rev-vdW-DF2_zero_point_change_on_adsorbing_eV": 0.01, "free_energy_of_adsorption_at_10_Pa_eV": {"rev-vdW-DF2": [0.59, 0.88, 1.16], "r²SCAN+rVV10": [0.53, 0.82, 1.1], "optB88-vdW": [0.5, 0.79, 1.07]}, "log10_rate_constant_per_s": {"rev-vdW-DF2": [9.9, 11.3, 12.2], "r²SCAN+rVV10": [9.3, 10.7, 11.8], "optB88-vdW": [8.9, 10.5, 11.5], "range": [1.0, 0.8, 0.7]}, "unbound_at_this_structure_or_too_weakly_bound_for_a_rate_in": ["RPBE"]}, "in_rev-vdW-DF2": {"bonded": "I to 1 Si", "bonds_to_the_slab_Å": {"I6–Si(s)": [3.02]}, "own_bonds_Å": {"O1–H2": 0.99, "O1–Si3": 1.63, "Si3–I4": 2.46, "Si3–I5": 2.43, "Si3–I6": 2.52}, "bader_charge_e": 0.02, "bader_charges_e": {"O1": -1.4, "H2": 0.56, "Si3": 2.14, "I4": -0.43, "I5": -0.45, "I6": -0.38}, "work_function_eV": {"clean": 4.58, "with_it": 4.35}, "largest_move_of_a_slab_atom_Å": 0.12, "wavenumbers_cm-1": "8 14 17 28 30 38 69 73 100 187 203 228 359 384 415 844 931 3280", "poses_and_their_eV_above_it_on_the_structures_mesh": [["I to 1 Si", 0.0], ["no bond to the slab", 0.03], ["no bond to the slab", 0.07]], "structure_Å": "O1 0.00 0.00 2.63; H2 0.07 -0.14 1.65; Si3 1.33 -0.36 3.50; I4 2.28 -2.56 2.93; I5 0.72 -0.16 5.85; I6 3.10 1.35 2.96; Si(s) 3.07 1.15 -0.05"}, "run_times": ["a search for a fragment's poses with the learned potential PET-MAD (90 atoms): 961 s on 16 vCPUs (Intel Xeon).", "relaxations with a learned potential, and not DFT (90 atoms): 20 s on one shared H100.", "rev-vdW-DF2 relaxation of a slab, 6 runs (84 to 90 atoms): 23 to 194 s each on 16 vCPUs (AMD EPYC).", "rev-vdW-DF2 single point on a slab, with a search for lower electronic states, 4 runs (84 to 90 atoms): 18 to 543 s each on 16 vCPUs (AMD EPYC, Intel Xeon).", "r²SCAN+rVV10 single point on a slab, with a search for lower electronic states, 2 runs (84 to 90 atoms): 112 to 123 s each on 16 vCPUs (AMD EPYC).", "optB88-vdW single point on a slab, with a search for lower electronic states, 2 runs (84 to 90 atoms): 34 to 124 s each on 16 vCPUs (AMD EPYC, Intel Xeon).", "RPBE single point on a slab, with a search for lower electronic states, 2 runs (84 to 90 atoms): 23 to 45 s each on 16 vCPUs (AMD EPYC).", "rev-vdW-DF2 force constants of an adsorbate by finite differences in the DFT code (90 atoms): 757 s on 16 vCPUs (AMD EPYC)."]}